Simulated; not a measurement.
{"formula": "Hf3Tc2In", "space_group": "P4/mmm", "property": "optical response and colour of a metal", "method": {"name": "r²SCAN", "program": "dft", "known_error": "In our tests on 21 metals, its reflectance near 633 nm missed the measured one by 4 percentage points in the median, but by 19 to 28 in copper, TiN and AuAl₂, and in an earlier test by 38 in VN."}, "notes": ["The spectrum is that of independent particles, without local fields or spin–orbit coupling. The free electrons' damping isn't calculated, but taken as 0.1 eV. The transitions between bands are smeared by 0.1 eV, and their lifetimes, which would smooth peaks and dips, are left out.", "A reflectance is a flat surface's at normal incidence, and the colour is that of its mirror reflection in daylight. They and ε are means over polarisations. The film is free-standing and has that mean ε, and the sunlight is AM1.5G. The sphere is far smaller than the wavelength, and a value for a range is a mean over photon energy.", "The lowest plasmon is taken as the first energy at which ε₁ rises through zero with an ε₂ under 2, or under 5 if that zero is sharp. The strongest peak of energy loss can lie far higher. Over 8 eV ε₁ often grazes zero, so the plasmon can be many eV wide, and another zero could have counted. Its energy hasn't been tested against measurement."], "values": {"unscreened_plasma_energy_of_free_electrons_eV": 3.83, "least_unscreened_plasma_energy_over_polarisations_eV": 2.62, "polarisation_of_plasmon_and_onset": "across c", "lowest_plasmon_eV": 14.45, "interband_onset_eV": null, "reflectance_percent": {"450 nm": 55, "550 nm": 53, "633 nm": 53, "650 nm": 52}, "permittivity_at_633_nm": {"ε1": 21, "ε2": 25}, "interband_ε2": {"0.5 eV": 7.5, "0.75 eV": 23, "1 eV": 21, "1.25 eV": 14, "1.5 eV": 15, "2 eV": 26, "3 eV": 24, "5 eV": 11}, "colour_CIELAB": {"L*": 78, "a*": 0, "b*": -1, "C*": 1}, "sunlight_absorbed_by_an_opaque_piece_percent": 48, "daylight_through_a_10_nm_film_percent": 16, "width_of_hyperbolic_range_eV": 0.11, "absorption_of_a_small_sphere_in_water_um2_per_um3": {"400 to 700 nm": 7.7, "700 to 1350 nm": 3.9}, "mean_interband_ε2_from_800_to_2500_nm": 18}, "structure": {"cell": {"a": 3.334, "c": 10.122}, "sites": [["Hf", "1a", 0, 0, 0], ["Hf", "2g", 0, 0, 0.3064], ["Tc", "2h", 0.5, 0.5, 0.1646], ["In", "1d", 0.5, 0.5, 0.5]], "relaxed_in": "r²SCAN", "starting_structure": "a calculated one from the Open Quantum Materials Database"}, "ground_state": {"method": "r²SCAN", "program": "dft", "energy_above_hull_meV_per_atom": 0, "magnetic_order": "none"}, "notes_on_the_results": {"notes": ["The free electrons' plasma energy is 3.83 eV (4.3 across c and 2.6 along c). The plasmon is given for light polarised across c, where the crystal conducts best. That polarisation's ε₁ first rises through zero at 0.94 eV, but with an ε₂ of 15 that is too damped to count as a plasmon. The lowest zero that is sharp, or has little loss, is the plasmon at 14.45 eV.", "Up to 8 eV, the mean ε₂ of the transitions between bands has local peaks of 23 at 0.8 eV and 27 at 2.1 eV. For light polarised across c, the ε₂ of the transitions between bands is already over 1 at 0.3 eV, the lowest energy that is looked at, so no onset is given. A clear window, in which it stays under 1 just above the plasmon, is looked for only where the plasmon lies under 5 eV.", "At 633 nm, depending on the polarisation, it reflects 55% across c and 47% along c, a contrast of 8 points.", "Between 0.5 and 5 eV, a small sphere of it in water absorbs with its most prominent peak at 0.98 eV, where its cross-section for each volume is 5.0 μm² per μm³ and ε is 2.2 + 13i for the polarisation that absorbs most. By 5 eV that cross-section has risen further, to 49. The sphere's plasmon needs ε₁ near −3.5 and a small ε₂.", "From 0.43 eV to 0.54 eV the crystal is hyperbolic: ε₁ is negative for one polarisation and positive for another, and in both larger in size than ε₂. The loss matters least at 0.47 eV, where ε is −43 + 23i across c and 22 + 12i along c. Its lower end is set by the positive ε₁, and just beyond it ε is 12 + 12i along c. Its upper end is set by the negative ε₁, and just beyond it ε is −20 + 22i across c."]}, "run_times": {"this_property": ["r²SCAN single point with independent-particle optics (6 atoms, 486 k-points, 120 bands, k·p interpolation between the k-points): 40 s on 4 vCPUs (AMD EPYC)."]}}